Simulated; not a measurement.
{"formula": "MgNiMn3O8", "space_group": "R-3m", "property": "band gap", "method": {"name": "HSE06, without phonons or spin–orbit coupling", "program": "dft", "known_error": "In our tests on 44 magnetic insulators of 3d metals, HSE06 missed the measured gap, mostly an edge of absorption, by 0.7 eV on average, and was usually too wide."}, "notes": ["The least direct gap is taken within one spin.", "HSE06's band edges were sought on its k-mesh, at points where the ground state's bands lie at or near their edges, and where its own levels pointed to a narrower gap. So a place that symmetry doesn't fix is usually taken from those bands, and is only rough.", "Excitations within a partly filled d shell can absorb light far below this gap.", "Coordinates of k are in the reciprocal axes of the conventional cell.", "The remaining notes are on the crystal's structure and ground state.", "r²SCAN+U can choose the wrong magnetic order, or give one to a crystal that really has none."], "structure": {"cell": {"a": 5.79, "c": 14.433}, "sites": [["Mg", "3a", 0, 0, 0], ["Ni", "3b", 0, 0, 0.5], ["Mn", "9e", 0.5, 0, 0], ["O", "6c", 0, 0, 0.2662], ["O", "18h", 0.1542, 0.8458, 0.5969]], "relaxed_in": "r²SCAN+U (U = 2.4 eV on Ni and 1.7 eV on Mn)", "starting_structure": "a calculated one from the Materials Project"}, "values": {"band_gap_eV": 3.23, "gap_type": "between opposite spins", "valence_top_at": "zone-boundary point k = (0, 0.5, 1)", "conduction_bottom_at": "near k = (0, 0.44, 1.02)", "least_direct_gap_eV": 3.39, "least_direct_gap_at": "zone-boundary point k = (0, 0.5, 1)", "sizes_of_the_largest_moments_within_atomic_spheres_μB": {"Mn": 2.7, "Ni": 1.71}}, "ground_state": {"method": "r²SCAN+U", "program": "dft", "energy_above_hull_meV_per_atom": 43, "band_gap_eV": 2.13, "magnetic_order": "ferrimagnetic"}, "notes_on_the_results": {"notes": ["The valence top is in the minority spin, and the conduction bottom in the other.", "At their nearest, the two edges' k-points lie 0.07 Å⁻¹ apart."]}, "run_times": {"this_property": ["HSE06 single point with band energies (13 atoms, 4×4×4 k-mesh, bands at 1 k-point, spin-polarised): 20 s on 16 vCPUs (AMD EPYC)."]}}